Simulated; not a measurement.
{"formula": "MgGa2O4", "space_group": "P4_122", "property": "electronic permittivity and Born charges", "method": {"name": "HSE06 perturbation theory, with the ions held, on the structure from r²SCAN", "program": "dft", "known_error": "In our tests of HSE06 on 19 crystals without moments, the electronic permittivity was typically 2% from the measured one, and at worst 35% too low."}, "notes": ["Those differ slightly, which adds to the error of any difference between the runs, and can by itself fail a check.", "The indices and the reflectance, at normal incidence, hold well below the gap and above the vibrations, and the polarisability is by Clausius and Mossotti's relation. A single permittivity is a mean over directions, and the single index and the reflectance follow from the mean electronic permittivity. The principal indices are listed lowest first, and the birefringence is their spread.", "Tensors have x along a and y in the plane of a and b, and a Born tensor is that of the atom at its site's listed position, with a row for each direction of the field. An element's sites are numbered in the structure's order.", "The structure's stability wasn't tested in HSE06.", "The remaining notes are on the crystal's structure and ground state.", "The gap in r²SCAN is typically 20 to 30% too narrow, by our tests."], "caution": "Some of these results are doubtful; see the notes after them.", "structure": {"cell": {"a": 5.849, "c": 8.264}, "sites": [["Mg", "4a", 0, 0.2448, 0], ["Ga", "4b", 0.5, 0.2427, 0], ["Ga", "4c", 0.2533, 0.2533, 0.375], ["O", "8d", 0.0106, 0.2579, 0.751], ["O", "8d", 0.258, 0.4865, 0.9899]], "relaxed_in": "r²SCAN", "starting_structure": "a calculated one from the Open Quantum Materials Database"}, "values": {"electronic_permittivity": 3.43, "refractive_index": 1.85, "principal_refractive_indices": [1.852, 1.853, 1.853], "birefringence": 0.001, "reflectance_below_the_gap": 0.089, "electronic_polarisability_Å3_per_formula_unit": 7.55, "electronic_permittivity_tensor": [[3.43, 0, 0], [0, 3.43, 0], [0, 0, 3.43]], "born_charges_e": [{"site": "Mg", "mean": 2.05, "tensor": [[2.13, 0, 0.01], [0, 1.98, 0], [0.01, 0, 2.05]]}, {"site": "Ga1", "mean": 3.23, "tensor": [[3.05, 0, -0.01], [0, 3.41, 0], [-0.02, 0, 3.23]]}, {"site": "Ga2", "mean": 2.95, "tensor": [[2.96, -0.03, 0.12], [-0.03, 2.96, -0.12], [-0.09, 0.09, 2.95]]}, {"site": "O1", "mean": -2.03, "tensor": [[-2.41, -0.2, -0.36], [-0.22, -1.82, -0.02], [-0.35, -0.02, -1.86]]}, {"site": "O2", "mean": -2.09, "tensor": [[-1.78, 0.2, -0.03], [0.17, -2.23, -0.32], [-0.04, -0.34, -2.26]]}]}, "measured": ["Measured on MgGa2O4 (spinel, Fd-3m): refractive index 1.869 (single crystal, at 800 nm, ellipsometry).", "Measured on MgGa2O4 (spinel, Fd-3m): refractive index 1.88 (single crystal, at 600 nm, ellipsometry).", "Measured on MgGa2O4 (spinel, Fd-3m): refractive index 2 (single crystal, at 300 nm, ellipsometry)."], "ground_state": {"method": "r²SCAN", "program": "dft", "energy_above_hull_meV_per_atom": 0, "magnetic_order": "none"}, "notes_on_the_results": {"notes": ["The field's k-mesh was a little too coarse. So HSE06's response is corrected by two thirds of the change that r²SCAN shows from that mesh to a converged one, since HSE06's electronic permittivity changed by about that share in our tests. Uncorrected, the mean electronic permittivity is 3.39."]}, "run_times": {"this_property": ["HSE06 single point (28 atoms, 8 k-points): 14 s on 16 vCPUs (AMD EPYC).", "HSE06 DFPT permittivity and Born charges with their ground state (28 atoms, 8 k-points): 5.8 min on 16 vCPUs (AMD EPYC).", "r²SCAN DFPT permittivity and Born charges with their ground state (28 atoms, 8 k-points): 2.1 min on 4 vCPUs (AMD EPYC).", "r²SCAN DFPT permittivity and Born charges with their ground state (28 atoms, 36 k-points, further k-points of its own for the field's response): 19 s on 16 vCPUs (AMD EPYC).", "Together these used 1.8 vCPU-hours."]}}